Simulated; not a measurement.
{"formula": "Y4PtTe2Se", "space_group": "P2/m", "property": "orbital make-up of the electronic states", "method": {"name": "r²SCAN+rVV10, with Löwdin's projections of the states", "program": "our DFT code", "known_error": "In our tests on 61 crystals, our DFT code and VASP agreed within 0.05 eV on a centre and 1 point on a share nine times in ten, but another choice of orbitals often changes a share by 10 to 60% of itself, and typically moves a centre by 0.1 eV, or by 0.3 for an early metal's d and 0.7 for a metal's p."}, "notes": ["Our DFT code projects the states on free atoms' orbitals, made orthogonal by Löwdin's method, and our own script averages over energy, so counts and shares are approximate.", "A shell's centre is the mean energy of the middle 80% of its filled states, over all its element's atoms, and its marks are the means around their 10% and 90% points. Its count includes its share of the bonds, so a formally empty shell has one too.", "Energies are from the Fermi level, and states are counted down to −12 eV, or −17 for Y 4d, Te 5s, Te 5p and Se 4p. A shell may have gaps between its marks, so its centre is a mean and needn't be a level. Weight in a distant band can pull a mark far out, and the centre too.", "Densities of states are of both spins, and are converged to about 5%, except beside narrow peaks and in dips. Those at the Fermi level are averaged over about 0.1 eV, so beside a steep edge they take in its tail.", "The rest of the states lies in shells that aren't named, such as most elements' outer s, or in no orbital, as between the atoms. Most metals' empty p shells aren't projected on, so their neighbours' counts and shares take in part of that weight.", "The d shell of Y is wide enough to take in part of the neighbours' states, so its weight in the filled states and at the Fermi level can be too high.", "These states are calculated without spin–orbit coupling, which would split Pt 5d, Se 4p and Te 5p."], "values": {"filled_shells": {"Y 4d": {"electrons_per_atom": 2.1, "centre_eV": -3.0, "lower_mark_eV": null, "upper_mark_eV": -0.3}, "Pt 5d": {"electrons_per_atom": 8.9, "centre_eV": -3.74, "lower_mark_eV": -4.3, "upper_mark_eV": -3.1}, "Te 5s": {"electrons_per_atom": 1.7, "centre_eV": -12.31, "lower_mark_eV": -12.7, "upper_mark_eV": -11.5}, "Te 5p": {"electrons_per_atom": 4.6, "centre_eV": -3.89, "lower_mark_eV": -5.3, "upper_mark_eV": -2.7}, "Se 4p": {"electrons_per_atom": 4.6, "centre_eV": -4.82, "lower_mark_eV": -5.7, "upper_mark_eV": -3.6}}, "states_at_the_fermi_level_per_eV_per_atom": 0.5, "mean_states_per_eV_per_atom_in_ranges_from_the_fermi_level": {"−1.5 to 0 eV": 0.33, "−0.3 to 0 eV": 0.5, "0 to 0.3 eV": 0.67, "0 to 1.5 eV": 0.49}, "shares_at_the_fermi_level_percent": {"Y 4d": 76, "Te 5p": 5, "Pt 5d": 2, "Se 4p": 1, "the rest": 15}, "states_at_the_fermi_level_per_eV_per_atom_of_its_element": {"Y 4d": 0.76, "Pt 5d": 0.091, "Te 5s": 0.006, "Te 5p": 0.1, "Se 4p": 0.048}}, "structure": {"cell": {"a": 7.388, "b": 4.123, "c": 7.46, "beta": 108.86}, "sites": [["Y", "2m", 0.2508, 0, 0.7769], ["Y", "2n", 0.2216, 0.5, 0.2109], ["Pt", "1a", 0, 0, 0], ["Te", "1f", 0, 0.5, 0.5], ["Te", "1g", 0.5, 0, 0.5], ["Se", "1e", 0.5, 0.5, 0]], "relaxed_in": "r²SCAN+rVV10", "starting_structure": "a calculated one from the Alexandria database"}, "ground_state": {"method": "r²SCAN+rVV10", "program": "our DFT code", "energy_above_hull_meV_per_atom": 27, "magnetic_order": "none"}, "notes_on_the_results": {"notes": ["Part of Y 4d lies far down, among the s bands, which pull its lower mark down to −7.6 eV, so that isn't given as a value.", "Within 1.5 eV of the Fermi level the density of states, per eV and atom and averaged over about 0.1 eV, is highest (0.78) at −0.45 eV. It stays above half of that from −0.72 to +0.38 eV. Unaveraged, it is under 0.002, as in a gap or a very light band, from about −2.08 to −1.28 eV."]}, "run_times": {"this_property": ["Our DFT code, r²SCAN+rVV10 single point with density of states (8 atoms, 225 k-points, 1,600-point k-mesh for the density of states): 44 s on 16 vCPUs (AMD EPYC)."]}}